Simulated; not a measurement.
{"formula": "RbIn(SeO3)2", "space_group": "Pnma", "property": "orbital make-up of the electronic states", "method": {"name": "r²SCAN, with Löwdin's projections of the states", "program": "our DFT code", "known_error": "In our tests on 61 crystals, our DFT code and VASP agreed within 0.05 eV on a centre and 1 point on a share nine times in ten, but another choice of orbitals often changes a share by 10 to 60% of itself, and typically moves a centre by 0.1 eV, or by 0.3 for an early metal's d and 0.7 for a metal's p."}, "notes": ["Our DFT code projects the states on free atoms' orbitals, made orthogonal by Löwdin's method, and our own script averages over energy, so counts and shares are approximate.", "A shell's centre is the mean energy of the middle 80% of its filled states, over all its element's atoms, and its marks are the means around their 10% and 90% points. Its count includes its share of the bonds, so a formally empty shell has one too.", "What a shell has below the lowest energy that is counted, as in the 2s bands of N, O and F, is left out, so its count can be short.", "Energies are from the valence-band top, and states are counted down to −12 eV, or −17 for Rb 4p and In 5s. A shell may have gaps between its marks, so its centre is a mean and needn't be a level. Weight in a distant band can pull a mark far out, and the centre too.", "The shares of the highest filled and the lowest empty state are means over any states that are degenerate with them. Those within 0.3 eV can differ, since a flatter band nearby can outweigh that state.", "The rest of the states lies in shells that aren't named, such as most elements' outer s, or in no orbital, as between the atoms. Most metals' empty p shells aren't projected on, so their neighbours' counts and shares take in part of that weight.", "These states are calculated without spin–orbit coupling, which would split In 5p, Rb 4p and Se 4p.", "The remaining notes are on the crystal's structure and ground state.", "The gap in r²SCAN is typically 20 to 30% too narrow, by our tests."], "structure": {"cell": {"a": 15.894, "b": 5.589, "c": 7.713}, "sites": [["Rb", "4c", 0.1102, 0.25, 0.079], ["In", "4c", 0.3713, 0.25, 0.1851], ["Se", "4c", 0.022, 0.25, 0.6191], ["Se", "4c", 0.2286, 0.25, 0.4985], ["O", "4c", 0.3334, 0.25, 0.4529], ["O", "4c", 0.4165, 0.25, 0.9181], ["O", "8d", 0.033, 0.0143, 0.7574], ["O", "8d", 0.2243, 0.0148, 0.6385]], "relaxed_in": "r²SCAN", "starting_structure": "a measured one from the Crystallography Open Database"}, "values": {"filled_shells": {"Rb 4p": {"electrons_per_atom": 6.0, "centre_eV": -8.32, "lower_mark_eV": -8.4, "upper_mark_eV": -8.2}, "In 5s": {"electrons_per_atom": 0.5, "centre_eV": -5.52, "lower_mark_eV": -8.4, "upper_mark_eV": -2.7}, "In 5p": {"electrons_per_atom": 0.8, "centre_eV": -4.12, "lower_mark_eV": -7.6, "upper_mark_eV": -1.6}, "Se 4p": {"electrons_per_atom": 2.1, "centre_eV": -4.58, "lower_mark_eV": -6.5, "upper_mark_eV": -0.9}, "O 2p": {"electrons_per_atom": 4.9, "centre_eV": -2.31, "lower_mark_eV": -5.8, "upper_mark_eV": -0.5}}, "shares_within_0.3_eV_of_the_valence_band_top_percent": {"O 2p": 74, "Se 4p": 12, "the rest": 14}, "shares_within_0.3_eV_of_the_conduction_band_bottom_percent": {"In 5s": 41, "Se 4p": 21, "O 2p": 9, "In 5p": 1, "the rest": 29}, "shares_of_the_highest_filled_state_percent": {"O 2p": 71, "Se 4p": 14, "the rest": 15}, "shares_of_the_lowest_empty_state_percent": {"In 5s": 42, "Se 4p": 21, "O 2p": 6, "the rest": 31}}, "ground_state": {"method": "r²SCAN", "program": "our DFT code", "energy_above_hull_meV_per_atom": 0, "magnetic_order": "none"}, "notes_on_the_results": {"notes": ["The highest energy at which Rb 4p holds most of the states is −8.18 eV, and the next band begins 1.65 eV above that."]}, "run_times": {"this_property": ["Our DFT code, r²SCAN single point with density of states (40 atoms, 60 k-points, 320-point k-mesh for the density of states): 2.3 min on 16 vCPUs (Intel Xeon)."]}}